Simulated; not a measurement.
{"formula": "GeO2N", "space_group": "Pm", "property": "spin–orbit splittings at the band edges", "method": {"name": "r²SCAN with spin–orbit coupling", "program": "dft", "known_error": "In our tests on 11 semiconductors with no atom heavier than tellurium, r²SCAN's split-off energies were typically 5% under the measured ones (in Carrier and Wei, arXiv:cond-mat/0403409), while its gaps are usually too narrow, and its spin splittings have had only one test against measurement (Sakano et al., arXiv:1205.3005)."}, "notes": ["The bands, and so the gap, were made self-consistent with spin–orbit coupling, with no atom moved.", "Coordinates of k are in the reciprocal axes of the conventional cell.", "The remaining notes are on the crystal's structure and ground state.", "The gap in r²SCAN+rVV10 is typically 20 to 30% too narrow, by our tests."], "values": {"r²SCAN_gap_without_the_coupling_eV": 4.19, "r²SCAN_gap_with_the_coupling_eV": 4.19, "valence_top_at": "zone-boundary point k = (0, 0, 0.5)", "conduction_bottom_at": "Γ", "valence_spin_splitting_meV": 0, "valence_spin_splitting_coefficient_α_eV_Å": "under 0.05", "conduction_spin_splitting_meV": 0, "conduction_spin_splitting_coefficient_α_eV_Å": "under 0.05"}, "structure": {"cell": {"a": 4.896, "b": 2.972, "c": 8.047, "beta": 104.69}, "sites": [["Ge", "1a", 0, 0, 0], ["Ge", "1a", 0.3954, 0, 0.748], ["O", "1a", 0.0652, 0, 0.7953], ["O", "1a", 0.6303, 0, 0.9533], ["O", "1b", 0.1224, 0.5, 0.1113], ["O", "1b", 0.4326, 0.5, 0.6385], ["N", "1a", 0.6485, 0, 0.3488], ["N", "1a", 0.8746, 0, 0.4114]], "relaxed_in": "r²SCAN+rVV10", "starting_structure": "a calculated one from the Alexandria database"}, "ground_state": {"method": "r²SCAN+rVV10", "program": "dft", "energy_above_hull_meV_per_atom": 147, "magnetic_order": "none"}, "notes_on_the_results": {"notes": ["Without the coupling, neither edge is a threefold level that lies clear of the other bands, so no split-off energy is given.", "Spins at the valence edge: the band's two branches lie within 1 meV of each other. Near the zone-boundary point k = (0, 0, 0.5) they have no splitting that is linear in k, or one with a coefficient under 0.05 eV Å. The fit gives about 0.005, which is too small to be resolved here.", "Spins at the conduction edge: the band's two branches lie within 1 meV of each other. Near Γ they have no splitting that is linear in k, or one with a coefficient under 0.05 eV Å. The fit gives about 0.006, which is too small to be resolved here."]}, "run_times": {"this_property": ["r²SCAN single point, 2 runs (8 atoms): 7 s (80 k-points) and 13 s (336 k-points) on 4 vCPUs (AMD EPYC).", "r²SCAN single point with band energies, 2 runs (8 atoms, 80 k-points): 8 s (bands at 10 k-points) and 15 s (bands at 154 k-points) on 4 vCPUs (AMD EPYC).", "r²SCAN+SOC single point with band energies (8 atoms, 80 k-points, with a search for the band edges over many further k-points): 10 s on 16 vCPUs (AMD EPYC).", "Together these used 5.5 vCPU-minutes."]}}